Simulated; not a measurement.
{"title": "Next cycle's ligand exchange, on α-cristobalite SiO₂(101) with 4.9 single silanols per nm²: first GaMe₃ binds at O–H and loses Me as CH₄; then H₂O replaces the grafted group's Me with OH, releasing CH₄ (twice); and in this step Sn(NMe₂)₄ binds at the grafted group's O–H and loses NMe₂ as HNMe₂", "sort": "next cycle's ligand exchange", "process": "Steps of this sort occur in a precursor's half-cycle of atomic layer deposition. These molecules and this surface are one of many combinations that were calculated for comparison, and need not be a working process.", "equation": "Ga–O–H* + Sn(NMe₂)₄ → Ga–O–Sn(NMe₂)₃* + HNMe₂", "notation": "A star marks what is bound to the surface. The atoms before a grafted atom count the surface's hydrogens that its ligands have taken, and it may be bonded to more. Me is methyl and NMe₂ is dimethylamido.", "surface": "α-cristobalite SiO₂(101) with 4.9 single silanols per nm², carrying the product of O–H* + GaMe₃ → O–GaMe₂* + CH₄, and then of O–GaMe₂* + H₂O → O–GaMe(OH)* + CH₄, and then of O–GaMe(OH)* + H₂O → O–Ga(OH)₂* + CH₄. Its Ga atom is bonded to one O and one OH of the face's own", "molecules": ["GaMe₃, trimethylgallium (TMGa)", "H₂O, water", "Sn(NMe₂)₄, tetrakis(dimethylamido)tin (TDMASn)", "HNMe₂, dimethylamine"], "series": [{"series": "on α-cristobalite SiO₂(101) with 4.9 single silanols per nm²: first GaMe₃ binds at O–H and loses Me as CH₄; then H₂O replaces the grafted group's Me with OH, releasing CH₄ (twice); and in this step M(NMe₂)₄ binds at the grafted group's O–H and loses NMe₂ as HNMe₂", "what_changes": "the central atom M", "here": "Sn"}, {"series": "on α-cristobalite SiO₂(101) with 4.9 single silanols per nm², at a grafted M–OH: Sn(NMe₂)₄ binds at O–H and loses NMe₂ as HNMe₂", "what_changes": "the hydroxide or amide that is grafted beneath", "here": "Ga(OH)₂"}], "method": {"slab": "The slab was cut from the bulk crystal, with two sheets of tetrahedra. Its lowest layers are held at the bulk's places, and their cut bonds are capped with H. Its top was annealed with the learned potential PET-MAD-S 1.6, and r²SCAN+rVV10 then chose among several forms. The cell has r²SCAN+rVV10's own lattice constants. For this record DFT relaxed all but the 40 held atoms of the slab's 116 (GaSi₃₂H₁₇O₆₆), in a periodic cell of 12.86 by 12.86 Å at 99° (1.63 nm²) that is 27.5 Å high. Any DFT that went into making the slab beforehand, as for its lattice constants, was done in our DFT code, another plane-wave PAW code.", "dft": "Plane-wave PAW DFT in VASP 6.6.1, with a cutoff of 500 eV, the Γ point alone, Gaussian smearing of 0.01 eV and a dipole correction. Each gas is one molecule in a box, at the same cutoff. The PAW datasets are VASP's C_GW_new, Ga_d, H_GW, N_GW_new, O_GW_new, Si and Sn_d, whose projectors are applied in real space on slabs. Structures were converged on r²SCAN+rVV10's own forces, to 0.03 eV/Å unless a doubt says otherwise, by our optimiser, in which a learned potential only chooses the next point. Each energy is then a single point from a fresh start, with its total moment held at a whole number. Where a closed shell on a slab had orbitals that polarise easily, or a narrow gap, a start with opposed moments was tried too, and a triplet if that won, if the gap was narrow or, in r²SCAN+rVV10, if one atom had filled and empty levels close together. A molecule with a small gap was tried at other total moments. Other methods began from r²SCAN+rVV10's moments, and on a slab kept an open shell's total. The lowest state is given, and that search can miss a lower one. The values in HSE06-D3(BJ), rev-vdW-DF2 and RPBE are such single points on r²SCAN+rVV10's structures, and not those methods' own minima or saddles. RPBE has no dispersion term, so can put a state that dispersion binds, as it does a large adsorbed molecule, far too high. Short launches in RPBE start each run, seed its spins, and print the charges of r²SCAN+rVV10's orbitals, which they then hold still. Their energies and forces, of which VASP can warn, aren't used.", "search": "Paths were searched with the potential PET-MAD (PET-MAD-S 1.6, learned from r²SCAN without spin), with D3(BJ) added. From 6 choices of reacting atoms it relaxed 224 poses with the bonds half made, tried to climb from 32 of them to saddles, and drove the bonds from 20 other starts, and found 46 paths, repeats included. The choices were of these sorts: at an OH bonded to one Ga, with that group's own hydrogen; at an OH bonded to one Ga, with the proton of a neighbour, an OH bonded to one Ga. A second learned potential made 192 further searches for saddles and relaxed 200 poses of the adsorbed gas. The path that is given began as the second potential's proposal. 9 of the lowest paths were then tried in DFT. The record gives one that runs downhill from the gas if there is one, and otherwise the lowest, preferring those without side reactions. Each saddle has a negative curvature in DFT, and was followed down on both sides. A lower path, or another reaction altogether, may exist. Any barrier between the gas and the path's start wasn't searched for in DFT.", "clusters": "A value “on a cluster” is the slab's in HSE06-D3(BJ), plus the named method's less HSE06-D3(BJ)'s on C8H31GaN4O4SiSn, which is cut from each structure around the reacting atoms, with H on its 4 cut bonds. A gas is its own cluster. Those runs are PySCF's, all-electron and scalar-relativistic (X2C), with density fitting and no counterpoise correction. The functionals are in x2c-TZVPPall with added diffuse functions, and the VV10 and rVV10 terms are evaluated on densities that were converged without them. Whatever the cluster leaves out, such as most of a molecule's binding by dispersion, stays the hybrid's. As a test of the cut, the change from r²SCAN+rVV10 to HSE06-D3(BJ) in the barrier differs by 0.01 eV between cluster and slab, or 2% of that value. In six other cases, ωB97M-V's values on a cluster lay a mean 0.07 eV (6%) from its values on the whole slab in our DFT code, mostly binding more, and 0.19 eV (25%) for one adsorption.", "zero_point_terms": "They are harmonic, from the vibrations of 16 atoms at and around the reacting bonds, with all the others held. Each is for r²SCAN+rVV10's own states, and needn't suit a method whose value is between others. None is given for a value whose free molecule isn't wholly among those atoms. DFT's are from central differences of 0.03 Å, which soften the turning of an X–H, so that a free H₂'s or HF's reads up to about 200i cm⁻¹. "}, "known_errors": ["This sort of step missed our check against measurements. Against 4 measured apparent activation energies, of silanes with silica's OH and of water with Al–CH₃, with zero-point terms added, r²SCAN+rVV10 was off by 0.27 eV on average (31% of their mean size), and too low in 2. On the same structures the error was 0.26 eV (30%) in HSE06-D3(BJ), 0.28 eV (33%) in rev-vdW-DF2, 0.48 eV (56%) in RPBE. Of 5 differences over 0.3 eV between those cases, r²SCAN+rVV10 had the right sign in 3, and was off by 0.45 eV (55%) on average. One reference was measured in supercritical CO₂, and one is our slope through two measured rates. No barrier of a metal precursor, or on a nitride, was checked. As a rough test of energies, one molecule's ligand exchanges in r²SCAN+rVV10 released this share of a whole cycle's measured heat, which includes the film's condensation: 72% for Al₂O₃. These checks, and any counts of repeated searches, are from calculations in our DFT code, another code. On our DFT code's structures for 81 cases, VASP's barriers and energies differed from that code's by a mean 0.016 eV in r²SCAN+rVV10 (1.4% of their mean size), by 0.009 eV or less in HSE06-D3(BJ) and RPBE (under 1%), and by 0.031 eV in rev-vdW-DF2 (3%). In the 38 quickest of 64 cases that were repeated whole, r²SCAN+rVV10's values differed by a median 0.013 eV (1%). But three of those searches ended with another path or site, and had values up to fourfold, or 1.5 eV, apart.", "In 97 random steps of this kind, searched with one potential, a second search with twice the tries found a path more than 0.1 eV lower, or one with no barrier, in 16, where barriers averaged 0.9 eV. Three slower ones hadn't ended, and neither search can find a mechanism that wasn't among its routes.", "In our DFT code, a finer k-mesh moved barriers and reaction energies by under 0.01 eV on average (under 1%), and by 0.17 eV at most.", "Energies are electronic ones, extrapolated to no smearing, with no zero-point, thermal or entropy terms and no spin–orbit coupling. They hold for this slab and coverage, and the slab's size wasn't varied for this case."], "doubts": ["Some of these results are doubtful; see the notes after them."], "reacting_bonds": {"site_and_mechanism": "at an OH bonded to one Ga, with that group's own hydrogen", "bonds_to_form": ["H116–N119", "Sn117–O114"], "bonds_to_break": ["O114–H116"], "bonds_free_to_break_or_stay": ["Sn117–N119"]}, "outcome": "One saddle was found on the path. The path's largest rise is from the path's end to the products apart.", "values": [{"quantity": "barrier", "definition": "The energy of the saddle less that of the adsorbed complex. The path itself starts 0.16 eV above the latter, and no barrier between those two was calculated.", "eV": {"r²SCAN+rVV10": 0.4, "HSE06-D3(BJ)": 0.43, "rev-vdW-DF2": 0.34, "RPBE": 0.43, "ωB97M-V on a cluster": 0.58}, "agreement": "The slab's 3 methods with dispersion span 0.09 eV, or 22% of r²SCAN+rVV10's value.", "zero_point_term_to_add_eV": {"r²SCAN+rVV10": -0.12}}, {"quantity": "saddle's energy from the gas", "definition": "The energy of the saddle less that of the reactants apart. It's negative where the saddle lies below the gas's level.", "eV": {"r²SCAN+rVV10": -1.63, "HSE06-D3(BJ)": -1.5, "rev-vdW-DF2": -1.52, "RPBE": 0.12, "ωB97M-V on a cluster": -1.44}, "agreement": "The slab's 3 methods with dispersion agree on the sign, and span 0.13 eV, or 8% of r²SCAN+rVV10's value. RPBE, without dispersion, has the opposite sign to r²SCAN+rVV10."}, {"quantity": "reverse barrier", "definition": "The energy of the saddle less that of the path's end.", "eV": {"r²SCAN+rVV10": 1.09, "HSE06-D3(BJ)": 1.09, "rev-vdW-DF2": 0.97, "RPBE": 0.87, "ωB97M-V on a cluster": 1.19}, "agreement": "The slab's 3 methods with dispersion span 0.12 eV, or 11% of r²SCAN+rVV10's value.", "zero_point_term_to_add_eV": {"r²SCAN+rVV10": -0.17}}, {"quantity": "largest rise", "definition": "Each method's own largest rise from one state to a later one, between the reactants and the products, among the states that it calculated. In r²SCAN+rVV10 it's from the path's end to the products apart.", "eV": {"r²SCAN+rVV10": 1.27, "HSE06-D3(BJ)": 1.14, "rev-vdW-DF2": 1.11, "RPBE": 0.43, "ωB97M-V on a cluster": 1.19}, "agreement": "The slab's 3 methods with dispersion span 0.16 eV, or 13% of r²SCAN+rVV10's value.", "zero_point_term_to_add_eV": {"r²SCAN+rVV10": -0.1}}, {"quantity": "adsorption energy", "definition": "The energy of the adsorbed complex less that of the reactants apart. It's negative where the gas binds. The value includes a change of the surface's own, in which O103–Ga110 parted. Only places near the reacting sites were searched.", "eV": {"r²SCAN+rVV10": -2.04, "HSE06-D3(BJ)": -1.93, "rev-vdW-DF2": -1.86, "RPBE": -0.31, "ωB97M-V on a cluster": -2.02}, "agreement": "The slab's 3 methods with dispersion agree on the sign, and span 0.18 eV, or 9% of r²SCAN+rVV10's value. RPBE, without dispersion, has the same sign as r²SCAN+rVV10."}, {"quantity": "reaction energy", "definition": "The energy of the products apart less that of the reactants apart. It's negative where the step releases energy. The surface after was relaxed from this path's end, and may not be in its lowest form.", "eV": {"r²SCAN+rVV10": -1.46, "HSE06-D3(BJ)": -1.45, "rev-vdW-DF2": -1.38, "RPBE": -0.61, "ωB97M-V on a cluster": -1.44}, "agreement": "The slab's 3 methods with dispersion agree on the sign, and span 0.08 eV, or 5% of r²SCAN+rVV10's value. RPBE, without dispersion, has the same sign as r²SCAN+rVV10."}, {"quantity": "reaction energy to the lowest product found", "definition": "The same equation's energy, to the lowest product of a separate search over sites and conformers, which a learned potential proposed and DFT relaxed. No path to that product was calculated. This case's series take this value. Its route or site, before it relaxed: at an OH on Ga, with the proton of a neighbour, an OH bonded to one Ga and one Si, with the protons on and beside the graft free to move. In it O97 is bonded to H115 and Si73; O103 is bonded to Si81 and Ga110; O104 is bonded to H112 and Si82; O111 is bonded to H113 and Ga110; H112 is bonded to O104; H113 is bonded to O111; O114 is bonded to H116, Ga110 and Sn117; H115 is bonded to O97; H116 is bonded to O114; Sn117 is bonded to N146, N137, O114 and N119.", "eV": {"r²SCAN+rVV10": -1.65, "HSE06-D3(BJ)": -1.69, "rev-vdW-DF2": -1.56, "RPBE": -0.77}, "agreement": "The slab's 3 methods with dispersion agree on the sign, and span 0.13 eV, or 8% of r²SCAN+rVV10's value. RPBE, without dispersion, has the same sign as r²SCAN+rVV10."}, {"quantity": "reaction energy before anything leaves", "definition": "The energy of the path's end less that of the reactants apart.", "eV": {"r²SCAN+rVV10": -2.73, "HSE06-D3(BJ)": -2.59, "rev-vdW-DF2": -2.49, "RPBE": -0.75, "ωB97M-V on a cluster": -2.63}, "agreement": "The slab's 3 methods with dispersion agree on the sign, and span 0.24 eV, or 9% of r²SCAN+rVV10's value. RPBE, without dispersion, has the same sign as r²SCAN+rVV10."}, {"quantity": "desorption energy of what leaves", "definition": "The energy of the products apart less that of the path's end. It includes the surface's relaxation afterwards, and no barrier to it was searched for.", "eV": {"r²SCAN+rVV10": 1.27, "HSE06-D3(BJ)": 1.14, "rev-vdW-DF2": 1.11, "RPBE": 0.14, "ωB97M-V on a cluster": 1.19}, "agreement": "The slab's 3 methods with dispersion agree on the sign, and span 0.16 eV, or 13% of r²SCAN+rVV10's value. RPBE, without dispersion, has the same sign as r²SCAN+rVV10.", "zero_point_term_to_add_eV": {"r²SCAN+rVV10": -0.1}}], "rate_constants": {"about": "log₁₀ of rates in s⁻¹ over one saddle at one site, by harmonic transition-state theory. Each takes its method's energies, and r²SCAN+rVV10's quantum vibrations of the atoms that the zero-point terms cover, with those under 50 cm⁻¹ raised to that. The spread is that of the methods with dispersion. It isn't the whole error, since tunnelling, other paths, anharmonic motion and the other atoms' entropy are left out. None is given where a barrier is too low for the theory, or from a molecule that the method binds by under 3kT. They haven't been checked against measurements, and aren't rates of growth or etching.", "tables": [{"of": "From the adsorbed complex over the saddle. The molecule can desorb instead, so this doesn't rank gases by how readily they react. The products lie above this saddle, so the whole step can be far slower.", "rates": [{"celsius": 100, "log10_per_second": {"r²SCAN+rVV10": 9.2, "HSE06-D3(BJ)": 8.8, "rev-vdW-DF2": 10.0, "RPBE": 8.8, "ωB97M-V on a cluster": 6.8}, "spread_in_decades": 3.2}, {"celsius": 200, "log10_per_second": {"r²SCAN+rVV10": 10.0, "HSE06-D3(BJ)": 9.7, "rev-vdW-DF2": 10.7, "RPBE": 9.7, "ωB97M-V on a cluster": 8.2}, "spread_in_decades": 2.5}, {"celsius": 300, "log10_per_second": {"r²SCAN+rVV10": 10.6, "HSE06-D3(BJ)": 10.3, "rev-vdW-DF2": 11.1, "RPBE": 10.3, "ωB97M-V on a cluster": 9.0}, "spread_in_decades": 2.1}, {"celsius": 400, "log10_per_second": {"r²SCAN+rVV10": 11.0, "HSE06-D3(BJ)": 10.7, "rev-vdW-DF2": 11.4, "RPBE": 10.8, "ωB97M-V on a cluster": 9.7}, "spread_in_decades": 1.7}]}, {"of": "Backwards from the path's end over the saddle. The molecule can desorb instead, so this doesn't rank gases by how readily they react.", "rates": [{"celsius": 100, "log10_per_second": {"r²SCAN+rVV10": 0.4, "HSE06-D3(BJ)": 0.5, "rev-vdW-DF2": 2.1, "RPBE": null, "ωB97M-V on a cluster": -0.9}, "spread_in_decades": 3.0}, {"celsius": 200, "log10_per_second": {"r²SCAN+rVV10": 3.1, "HSE06-D3(BJ)": 3.2, "rev-vdW-DF2": 4.4, "RPBE": null, "ωB97M-V on a cluster": 2.1}, "spread_in_decades": 2.3}, {"celsius": 300, "log10_per_second": {"r²SCAN+rVV10": 4.9, "HSE06-D3(BJ)": 5.0, "rev-vdW-DF2": 6.0, "RPBE": null, "ωB97M-V on a cluster": 4.1}, "spread_in_decades": 1.9}, {"celsius": 400, "log10_per_second": {"r²SCAN+rVV10": 6.2, "HSE06-D3(BJ)": 6.2, "rev-vdW-DF2": 7.1, "RPBE": null, "ωB97M-V on a cluster": 5.4}, "spread_in_decades": 1.7}]}]}, "notes": ["In the search for the lowest product the protons around the graft could move. So its bridging O usually keeps an H, with a neighbouring group having lost one instead, and the graft can gain a further bond to the surface. The equation shows neither.", "HSE06-D3(BJ)'s exact exchange is on VASP's coarser grid (PRECFOCK = Fast). "], "states": {"about": "All of these are r²SCAN+rVV10's, unless a key names another method. An atom's number is its place in the cell, and a bonded neighbour is any atom within about 1.3 times the sum of the covalent radii, which at a saddle can be a mere contact. Energies count from the surface before the step, with any arriving gas far away. An imaginary wavenumber is from DFT's curvature along a direction that the optimiser's model gave, so its size is roughly a lower limit. Stiff vibrations are the harmonic ones above 1300 cm⁻¹, of the atoms around the reacting bonds alone. A slab's gap and edges are those of the whole thin slab at its k-points, surface states and underside included, so they aren't the material's own. Where a molecule has no bound empty level, its LUMO is a state of its box. The dipole is the whole cell's, and is positive where its positive end is on top. Bader's charges are from VASP's smooth valence density, in basins that critic2 found, and in tests lay up to 0.23 e from those of our DFT code (about 6% of Si's, and 10% of H's). ", "in_order": [{"state": "the surface before the step", "is": "a minimum", "lengths_Å": {"O114–H116": 0.96}, "stiff_vibrations_per_cm": [3814], "bonded_neighbours_Å": {"O114": "H116 0.96, Ga110 1.82", "H116": "O114 0.96"}, "bader_charges_e": {"O114": -1.28, "H116": 0.64}, "gap_eV": {"r²SCAN+rVV10": 6.05, "HSE06-D3(BJ)": 7.13}, "band_edges_from_the_vacuum_eV": {"r²SCAN+rVV10": {"highest_filled": -7.76, "lowest_empty": -1.7}, "HSE06-D3(BJ)": {"highest_filled": -8.66, "lowest_empty": -1.53}}, "dipole_e_Å": 0.15}, {"state": "the arriving gas", "is": "a molecule of SnC₈H₂₄N₄", "lengths_Å": {"Sn117–N119": 2.04}, "bonded_neighbours_Å": {"Sn117": "N119 2.04, N146 2.04, N128 2.04, N137 2.04", "N119": "C120 1.45, C118 1.45, Sn117 2.04"}, "bader_charges_e": {"Sn117": 2.08, "N119": -1.27}, "homo_lumo_gap_eV": {"r²SCAN+rVV10": 3.87, "HSE06-D3(BJ)": 4.81}}, {"state": "the adsorbed complex", "is": "a minimum off the path, the lowest that was found with the gas whole, which may lie at another site", "energy_eV": -2.04, "lengths_Å": {"Sn117–N119": 2.21, "N119–Ga110": 1.96, "Sn117–O114": 2.29}, "bonded_neighbours_Å": {"Ga110": "O111 1.80, O98 1.82, O114 1.88, N119 1.96", "O114": "H116 0.97, Ga110 1.88, Sn117 2.29", "Sn117": "N146 2.03, N137 2.05, N128 2.11, N119 2.21, O114 2.29", "N119": "C118 1.47, C120 1.48, Ga110 1.96, Sn117 2.21"}, "bader_charges_e": {"Ga110": 1.87, "O114": -1.33, "Sn117": 2.16, "N119": -1.25, "sum over the atoms from the gas": 0.26}, "gap_eV": {"r²SCAN+rVV10": 3.02, "HSE06-D3(BJ)": 4.06}, "dipole_e_Å": 0.34, "other_bonds_since_the_reactants": "Ga110–N119 formed, and O103–Ga110 parted"}, {"state": "the path's start", "is": "a minimum", "energy_eV": -1.88, "lengths_Å": {"H116–N119": 2.13, "Sn117–O114": 2.6, "O114–H116": 0.98, "Sn117–N119": 2.06}, "other_bonds_since_the_reactants": "Ga110–N146 formed, and O103–Ga110 parted"}, {"state": "the saddle", "is": "a saddle", "energy_eV": -1.63, "lengths_Å": {"H116–N119": 1.33, "Sn117–O114": 2.29, "O114–H116": 1.21, "Sn117–N119": 2.16}, "angles_deg": {"O114–H116–N119": 147, "Sn117–N119–H116": 75, "H116–O114–Sn117": 72, "N119–Sn117–O114": 66}, "imaginary_wavenumber_per_cm": 1013, "bonded_neighbours_Å": {"O114": "H116 1.21, Ga110 1.88, Sn117 2.29", "H116": "O114 1.21, N119 1.33", "Sn117": "N128 2.05, N137 2.06, N119 2.16, N146 2.18, O114 2.29", "N119": "H116 1.33, C118 1.46, C120 1.46, Sn117 2.16"}, "bader_charges_e": {"O114": -1.28, "H116": 0.56, "Sn117": 2.12, "N119": -1.26}, "gap_eV": {"r²SCAN+rVV10": 3.3, "HSE06-D3(BJ)": 4.36}, "dipole_e_Å": 1.03, "other_bonds_since_the_reactants": "Ga110–N146 formed, and O103–Ga110 parted"}, {"state": "the path's end", "is": "a minimum", "energy_eV": -2.73, "lengths_Å": {"H116–N119": 1.02, "Sn117–O114": 2.0, "O114–H116": 3.07, "Sn117–N119": 2.32}, "bonded_neighbours_Å": {"O114": "Ga110 1.89, Sn117 2.00", "H116": "N119 1.02", "Sn117": "O114 2.00, N128 2.05, N137 2.08, N146 2.29, N119 2.32", "N119": "H116 1.02, C118 1.47, C120 1.48, Sn117 2.32"}, "bader_charges_e": {"O114": -1.27, "H116": 0.51, "Sn117": 2.17, "N119": -1.23}, "gap_eV": {"r²SCAN+rVV10": 3.52, "HSE06-D3(BJ)": 4.61}, "dipole_e_Å": 1.15, "other_bonds_since_the_reactants": "Ga110–N146 formed, and O103–Ga110 parted"}, {"state": "the surface after the step", "is": "a minimum", "lengths_Å": {"Sn117–O114": 1.96}, "bonded_neighbours_Å": {"O114": "Ga110 1.88, Sn117 1.96", "Sn117": "O114 1.96, N128 2.02, N137 2.05, N146 2.15"}, "bader_charges_e": {"O114": -1.24, "Sn117": 2.09}, "gap_eV": {"r²SCAN+rVV10": 3.27, "HSE06-D3(BJ)": 4.33}, "band_edges_from_the_vacuum_eV": {"r²SCAN+rVV10": {"highest_filled": -5.42, "lowest_empty": -2.16}, "HSE06-D3(BJ)": {"highest_filled": -6.1, "lowest_empty": -1.77}}, "dipole_e_Å": 1.0, "other_bonds_since_the_reactants": "Ga110–N146 formed, and O103–Ga110 parted"}, {"state": "the leaving gas", "is": "a molecule of C₂H₇N", "lengths_Å": {"H116–N119": 1.01}, "bonded_neighbours_Å": {"H116": "N119 1.01", "N119": "H116 1.01, C120 1.45, C118 1.45"}, "bader_charges_e": {"H116": 0.39, "N119": -1.14}, "homo_lumo_gap_eV": {"r²SCAN+rVV10": 5.13, "HSE06-D3(BJ)": 5.61}}]}, "structures": {"about": "Positions in Å of the reacting groups and the atoms that hold them, with the vacuum along +z. The slab is periodic in its plane, so two bonded atoms may be printed a cell apart. The minima and saddles are r²SCAN+rVV10's.", "the path's start": "Ga110 1.97 10.46 15.37; O114 2.95 8.84 15.39; H116 3.52 8.83 16.19; Sn117 1.32 7.74 17.09; C118 3.53 7.06 18.91; N119 3.01 8.21 18.16; C120 3.07 9.43 18.95; H121 2.96 6.84 19.83; H122 4.57 7.26 19.20; H123 3.53 6.17 18.28; H124 2.75 10.30 18.36; H125 4.12 9.62 19.24; H126 2.48 9.39 19.89; C127 -1.45 6.73 17.88; N128 -0.17 7.22 18.37; C129 -0.25 7.74 19.71; H130 -1.36 6.33 16.87; H131 -2.23 7.52 17.86; H132 -1.83 5.93 18.53; H133 -0.59 6.96 20.41; H134 0.73 8.08 20.06; H135 -0.95 8.59 19.82; C136 1.26 4.77 16.88; N137 1.47 5.96 16.04; C138 2.66 5.76 15.21; H139 2.16 4.49 17.44; H140 0.44 4.92 17.58; H141 1.01 3.93 16.21; H142 3.57 5.58 15.80; H143 2.83 6.62 14.57; H144 2.49 4.89 14.57; C145 -0.57 9.10 15.18; N146 0.41 9.52 16.21; C147 -0.28 10.31 17.25; H148 -0.08 8.53 14.39; H149 -1.03 9.98 14.73; H150 -1.37 8.49 15.62; H151 0.43 10.64 18.02; H152 -1.07 9.73 17.72; H153 -0.72 11.20 16.79", "the saddle": "Ga110 2.06 10.48 15.31; O114 3.01 8.86 15.40; H116 3.61 8.77 16.45; Sn117 1.64 7.84 16.93; C118 4.40 7.25 18.10; N119 3.57 8.40 17.72; C120 3.76 9.53 18.63; H121 4.11 6.84 19.07; H122 5.45 7.55 18.15; H123 4.31 6.46 17.35; H124 3.17 10.39 18.28; H125 4.81 9.82 18.62; H126 3.49 9.28 19.66; C127 -0.88 6.95 18.32; N128 0.49 7.36 18.56; C129 0.67 7.94 19.87; H130 -1.00 6.53 17.31; H131 -1.61 7.77 18.43; H132 -1.18 6.17 19.04; H133 0.38 7.22 20.64; H134 1.72 8.19 20.03; H135 0.08 8.85 20.03; C136 1.47 4.84 16.89; N137 1.64 6.00 16.00; C138 2.71 5.73 15.04; H139 2.41 4.57 17.40; H140 0.71 5.01 17.64; H141 1.18 3.98 16.27; H142 3.64 5.40 15.53; H143 2.92 6.62 14.45; H144 2.39 4.94 14.36; C145 -0.55 9.16 15.26; N146 0.51 9.57 16.22; C147 -0.08 10.36 17.32; H148 -0.11 8.59 14.44; H149 -1.03 10.05 14.85; H150 -1.31 8.55 15.75; H151 0.70 10.69 18.00; H152 -0.82 9.77 17.87; H153 -0.57 11.24 16.90", "the path's end": "Ga110 2.01 10.91 15.20; O114 3.44 9.68 15.18; H116 5.13 7.16 15.63; Sn117 2.85 8.39 16.60; C118 5.23 6.58 17.61; N119 5.02 7.58 16.56; C120 6.04 8.65 16.66; H121 5.13 7.07 18.58; H122 6.23 6.14 17.54; H123 4.49 5.78 17.54; H124 5.90 9.37 15.86; H125 7.05 8.22 16.57; H126 5.94 9.14 17.63; C127 2.57 8.49 19.67; N128 3.26 9.01 18.51; C129 3.69 10.39 18.69; H130 2.28 7.45 19.52; H131 1.66 9.06 19.93; H132 3.23 8.53 20.54; H133 4.46 10.44 19.47; H134 4.12 10.79 17.77; H135 2.87 11.07 18.99; C136 1.39 5.86 17.28; N137 2.00 6.55 16.15; C138 2.79 5.63 15.33; H139 2.12 5.41 17.98; H140 0.75 6.54 17.84; H141 0.76 5.04 16.91; H142 3.61 5.12 15.87; H143 3.21 6.14 14.46; H144 2.14 4.83 14.95; C145 -0.06 8.96 15.45; N146 0.95 9.63 16.29; C147 0.31 10.17 17.50; H148 0.41 8.53 14.56; H149 -0.83 9.67 15.12; H150 -0.55 8.15 16.00; H151 1.04 10.70 18.11; H152 -0.14 9.36 18.09; H153 -0.49 10.87 17.23"}, "notes_on_the_results": {"doubts": ["Another proposed path, which might be lower, came to nothing in DFT. It reacted in another way first.", "One of the potential's lowest adsorbed complexes reacted as DFT relaxed it, by this step or another, so there may be a way with no barrier, or a deeper well before the saddle.", "The prepared hydroxide is metastable. "]}, "run_times": ["search for the lowest product with the learned potential PET-MAD and D3(BJ), 4 runs (121 to 153 atoms): 587 to 1,098 s each on 16 vCPUs (AMD EPYC).", "first guesses at the step's saddles with the learned potential PET-MAD and D3(BJ), 4 runs (121 to 153 atoms): 324 to 1,050 s each on 16 vCPUs (AMD EPYC, Intel Xeon).", "relaxations with a learned potential, and not DFT, 5 runs (116 to 153 atoms): 24 to 51 s each on one shared H100.", "checks of the proposed structures with the learned potential PET-MAD and D3(BJ), 5 runs (121 to 153 atoms): 53 to 379 s each on 8 vCPUs (AMD EPYC, Intel Xeon).", "search for the step's paths with the learned potential PET-MAD and D3(BJ) (153 atoms): 8,032 s on 16 vCPUs (AMD EPYC).", "searches for saddles and their ends with a learned potential, and not DFT, 3 runs (153 atoms): 36 to 439 s each on one shared H100.", "relaxations with the learned potential PET-MAD and D3(BJ), 2 runs (143 atoms): 169 to 490 s each on 16 vCPUs (AMD EPYC).", "single points of a molecule or a capped cluster in HSE06-D3(BJ), ωB97M-V, r²SCAN+rVV10, in a triple-zeta basis, in PySCF, 2 runs (10 to 13 atoms): 36 to 63 s each on 8 vCPUs (AMD EPYC, Intel Xeon).", "single points of a molecule or a capped cluster in HSE06-D3(BJ), ωB97M-V, r²SCAN+rVV10, in a triple-zeta basis, in PySCF, 2 runs (37 to 40 atoms): 465 to 566 s each on 16 vCPUs (AMD EPYC, Intel Xeon).", "single points of a molecule or a capped cluster in HSE06-D3(BJ), ωB97M-V, r²SCAN+rVV10, in a triple-zeta basis, in PySCF, 3 runs (50 atoms): 554 to 644 s each on 32 vCPUs (AMD EPYC, Intel Xeon)."]}